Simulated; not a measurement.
{"formula": "BiNb3O9", "space_group": "P2_1/m", "property": "electronic permittivity and Born charges", "method": {"name": "HSE06 perturbation theory, with the ions held, on the structure from r²SCAN", "program": "dft", "known_error": "In our tests of HSE06 on 19 crystals without moments, the electronic permittivity was typically 2% from the measured one, and at worst 35% too low."}, "notes": ["Those differ slightly, which adds to the error of any difference between the runs, and can by itself fail a check.", "The indices and the reflectance, at normal incidence, hold well below the gap and above the vibrations, and the polarisability is by Clausius and Mossotti's relation. A single permittivity is a mean over directions, and the single index and the reflectance follow from the mean electronic permittivity. The principal indices are listed lowest first, and the birefringence is their spread.", "Tensors have x along a and y in the plane of a and b, and a Born tensor is that of the atom at its site's listed position, with a row for each direction of the field. An element's sites are numbered in the structure's order.", "The values leave out spin–orbit coupling."], "caution": "Some of these results are doubtful; see the notes after them.", "values": {"electronic_permittivity": 5.76, "refractive_index": 2.4, "principal_refractive_indices": [2.313, 2.422, 2.463], "birefringence": 0.149, "reflectance_below_the_gap": 0.17, "electronic_polarisability_Å3_per_formula_unit": 24.5, "electronic_permittivity_tensor": [[5.86, 0, 0.04], [0, 6.06, 0], [0.04, 0, 5.35]], "born_charges_e": [{"site": "Bi", "mean": 5.3, "tensor": [[6.35, 0, 0.68], [0, 5.52, 0], [0.26, 0, 4.02]]}, {"site": "Nb1", "mean": 9.11, "tensor": [[7.9, -1.63, -1.15], [1.6, 10.25, 0.14], [1.5, 0.05, 9.17]]}, {"site": "Nb2", "mean": 7.29, "tensor": [[7.53, -0.12, 0.31], [-1.09, 7.65, -0.48], [-0.53, -0.21, 6.69]]}, {"site": "O1", "mean": -3.61, "tensor": [[-1.4, 0, 0.21], [0, -7.93, 0], [-0.14, 0, -1.49]]}, {"site": "O2", "mean": -3.27, "tensor": [[-2.3, 0, -0.89], [0, -5.6, 0], [-0.96, 0, -1.91]]}, {"site": "O3", "mean": -3.2, "tensor": [[-2.5, 0, 0.5], [0, -5.77, 0], [0.8, 0, -1.34]]}, {"site": "O4", "mean": -3.37, "tensor": [[-4.26, 0.42, 1.87], [0.59, -1.91, 0.56], [1.65, 0.59, -3.95]]}, {"site": "O5", "mean": -3.09, "tensor": [[-3.49, 0.46, 0.65], [0.3, -2.7, -0.49], [1.04, -0.42, -3.07]]}, {"site": "O6", "mean": -2.99, "tensor": [[-3.81, -0.12, -2.5], [0.06, -1.27, 0.17], [-2.9, 0.06, -3.89]]}]}, "structure": {"cell": {"a": 5.379, "b": 7.533, "c": 8.259, "beta": 92.17}, "sites": [["Bi", "2e", 0.0384, 0.25, 0.4396], ["Nb", "2a", 0, 0, 0], ["Nb", "4f", 0.4756, 0.0073, 0.701], ["O", "2e", 0.0887, 0.25, 0.9833], ["O", "2e", 0.3471, 0.25, 0.6593], ["O", "2e", 0.4348, 0.25, 0.3108], ["O", "4f", 0.1556, 0.5569, 0.7885], ["O", "4f", 0.2651, 0.5386, 0.4662], ["O", "4f", 0.3201, 0.552, 0.1214]], "relaxed_in": "r²SCAN", "starting_structure": "a calculated one from the Alexandria database"}, "ground_state": {"method": "r²SCAN", "program": "dft", "energy_above_hull_meV_per_atom": 13, "magnetic_order": "none"}, "notes_on_the_results": {"notes": ["The field's k-mesh was a little too coarse. So HSE06's response is corrected by two thirds of the change that r²SCAN shows from that mesh to a converged one, since HSE06's electronic permittivity changed by about that share in our tests. Uncorrected, the mean electronic permittivity is 5.69.", "The structure's stability wasn't tested in HSE06. In r²SCAN a vibration at Γ is imaginary, at 220i cm⁻¹.", "The remaining notes are on the crystal's structure and ground state.", "Without spin–orbit coupling, a wide gap in r²SCAN of an oxide of Bi is typically within about 10% of the measured edge of absorption."]}, "run_times": {"this_property": ["HSE06 single point (26 atoms, 16 k-points): 27 s on 16 vCPUs (AMD EPYC).", "HSE06 DFPT permittivity and Born charges with their ground state (26 atoms, 16 k-points): 19 min on 16 vCPUs (AMD EPYC).", "r²SCAN DFPT permittivity and Born charges with their ground state (26 atoms, 16 k-points): 1.7 min on 16 vCPUs (AMD EPYC).", "r²SCAN DFPT permittivity and Born charges with their ground state (26 atoms, 48 k-points, further k-points of its own for the field's response): 56 s on 16 vCPUs (AMD EPYC).", "Together these used 5.9 vCPU-hours."]}}